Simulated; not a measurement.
{"formula": "TaV3W4", "space_group": "Pmmm", "property": "relaxed structure and formation energy", "method": {"name": "r²SCAN", "program": "our DFT code", "known_error": "On alloys and other crystals with few anions or none in our tests, it missed measured formation enthalpies by 0.05 eV per atom and volumes by 1.5% on average. Its competing phases and elements may have used any of our builds. Put on one zero, their energies agreed within 0.13 meV per atom in nine of ten, but about one magnetic run in fifty ended in another state."}, "notes": ["A learned potential took the relaxation's first steps, and DFT finished it. No distortion of lower symmetry was looked for, except any that an order of spins or orbitals brings, so the crystal may be unstable against one.", "The values with spin–orbit coupling rest on a further run, with no atom moved. All the others leave it out. In our tests on six compounds, our DFT code and VASP differed by 0.01 eV per atom on average in the coupling's effect on the formation energy.", "The hull is built from a list of measured and predicted phases of these elements, in the same method. Most of those were relaxed by a learned potential and then loosely by DFT, which in a few left the potential's cell as it was.", "In our tests the cohesive energies of 22 transition metals missed by 0.4 eV per atom on average, and a compound carries its elements' errors in proportion.", "The states at the Fermi level are averaged over about 0.1 eV.", "A label such as V1 counts that element's sites, in the structure's order.", "The formation energy is relative to bcc Ta, bcc V and bcc W.", "Our list of phases has no other structure of this formula, so none was compared."], "values": {"formation_energy_eV_per_atom": -0.055, "energy_above_hull_meV_per_atom": 68, "cohesive_energy_eV_per_atom": 6.78, "band_gap_eV": 0.0, "states_at_fermi_level_per_eV_per_atom": 0.78, "unenhanced_sommerfeld_coefficient_mJ_per_K2_per_mol_of_atoms": 1.84, "density_g_per_cm3": 14.74, "volume_Å3_per_atom": 15.05, "magnetic_order": "none", "formation_energy_with_spin_orbit_eV_per_atom": -0.044, "band_gap_with_spin_orbit_eV": 0.0, "states_at_fermi_level_with_spin_orbit_per_eV_per_atom": 0.8, "dimensions_of_bonding": 3, "is_polar": false, "nearest_neighbours_Å": {"V–W": 2.6, "Ta–W": 2.71}, "neighbours": {"Ta": "8 W (4 at 2.71 and 4 at 2.75 Å), 2 Ta at 3.12 Å and 4 V at 3.14 Å", "V1": "8 W (4 at 2.60 and 4 at 2.71 Å) and 6 V (4 at 3.07 and 2 at 3.12 Å)", "V2": "8 W (2 at 2.64, 4 at 2.71 and 2 at 2.72 Å), 4 V (2 at 3.07 and 2 at 3.12 Å) and 2 Ta at 3.14 Å", "W1": "4 Ta at 2.71 Å, 4 V at 2.72 Å and 6 W (2 at 3.12 and 4 at 3.17 Å)", "W2": "8 V (4 at 2.64 and 4 at 2.71 Å) and 6 W (4 at 3.04 and 2 at 3.12 Å)", "W3": "6 V (2 at 2.60 and 4 at 2.71 Å), 2 Ta at 2.75 Å and 6 W (2 at 3.04, 2 at 3.12 and 2 at 3.17 Å)"}, "lowest_mixture_of_other_formulas": [{"formula": "VW2", "space_group": "I4/mmm", "share_of_atoms": 0.375, "formation_energy_eV_per_atom": -0.096, "structure_is_from": "OQMD"}, {"formula": "Ta2V3W", "space_group": "R-3m", "share_of_atoms": 0.375, "formation_energy_eV_per_atom": -0.171, "structure_is_from": "Alexandria"}, {"formula": "VW3", "space_group": "Fm-3m", "share_of_atoms": 0.25, "formation_energy_eV_per_atom": -0.092, "structure_is_from": "the Materials Project"}], "energy_above_that_mixture_meV_per_atom": 68}, "structure": {"cell": {"a": 3.121, "b": 4.431, "c": 8.709}, "sites": [["Ta", "1a", 0, 0, 0], ["V", "1c", 0, 0, 0.5], ["V", "2r", 0, 0.5, 0.2552], ["W", "1f", 0.5, 0.5, 0], ["W", "1h", 0.5, 0.5, 0.5], ["W", "2s", 0.5, 0, 0.2606]], "relaxed_in": "r²SCAN", "before_relaxation": {"source": "a calculated one from the Alexandria database", "space_group": "Pmmm", "cell": {"a": 3.143, "b": 4.441, "c": 8.779}, "sites": [["Ta", "1a", 0, 0, 0], ["V", "1c", 0, 0, 0.5], ["V", "2r", 0, 0.5, 0.255], ["W", "1f", 0.5, 0.5, 0], ["W", "1h", 0.5, 0.5, 0.5], ["W", "2s", 0.5, 0, 0.26]]}}, "notes_on_the_results": {"notes": ["No lower state came from starting with parallel or opposed spins."]}, "run_times": {"relaxation_and_ground_state": ["The learned potential PET-OMat, first guess at the structure, which DFT may not use (8 atoms): 6 s on 4 vCPUs (AMD EPYC).", "Our DFT code, r²SCAN single point, 19 runs (8 atoms): from 9 s (252 k-points, light settings) to 35 s (252 k-points, spin-polarised, light settings) on 4 vCPUs (Intel Xeon), summing to 6.1 min.", "Our DFT code, r²SCAN single point, 4 runs (16 atoms, spin-polarised, light settings): from 12 s (128 k-points) to 14 s (126 k-points) on 16 vCPUs (AMD EPYC), summing to 53 s.", "Our DFT code, r²SCAN relaxation (8 atoms, 288 k-points, 5 steps): 9 s on 16 vCPUs (Intel Xeon).", "Our DFT code, r²SCAN single point with band energies (8 atoms, 378 k-points, bands at 304 k-points): 9 s on 16 vCPUs (AMD EPYC).", "Our DFT code, r²SCAN single point with density of states (8 atoms, 180 k-points, 1,440-point k-mesh for the density of states): 7 s on 16 vCPUs (AMD EPYC).", "Our DFT code, r²SCAN+SOC single point with density of states (8 atoms, 180 k-points, 1,440-point k-mesh for the density of states): 20 s on 16 vCPUs (Intel Xeon).", "Together these used 51 vCPU-minutes."]}}